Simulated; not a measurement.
{"formula": "La5AuGa4Al15", "space_group": "I4mm", "property": "electric field gradients and quadrupole couplings", "method": {"name": "r²SCAN", "program": "dft", "known_error": "In our tests on 74 crystals, 83 quadrupole couplings of various elements lay typically 10% from the measured ones, and within 25% four times in five, though small ones can be far off."}, "notes": ["Spin–orbit coupling is left out, which can move the gradients at and beside Au. In our tests it moved some heavy elements' by next to nothing, and Bi's in Bi₂Se₃ by over half."], "caution": "Some of these results are doubtful; see the notes after them.", "values": {"sites": null}, "structure": {"cell": {"a": 4.325, "c": 55.41}, "sites": [["La", "2a", 0, 0, 0], ["La", "2a", 0, 0, 0.1988], ["La", "2a", 0, 0, 0.3994], ["La", "2a", 0, 0, 0.6007], ["La", "2a", 0, 0, 0.7991], ["Au", "2a", 0, 0, 0.0755], ["Ga", "2a", 0, 0, 0.2764], ["Ga", "2a", 0, 0, 0.477], ["Ga", "2a", 0, 0, 0.6762], ["Ga", "2a", 0, 0, 0.877], ["Al", "2a", 0, 0, 0.1209], ["Al", "2a", 0, 0, 0.3224], ["Al", "2a", 0, 0, 0.5222], ["Al", "2a", 0, 0, 0.7219], ["Al", "2a", 0, 0, 0.9227], ["Al", "4b", 0, 0.5, 0.0503], ["Al", "4b", 0, 0.5, 0.1493], ["Al", "4b", 0, 0.5, 0.2492], ["Al", "4b", 0, 0.5, 0.3499], ["Al", "4b", 0, 0.5, 0.4502]], "relaxed_in": "r²SCAN", "starting_structure": "a guess, made by putting other elements into another crystal's structure, and relaxing or resizing it with learned potentials"}, "ground_state": {"method": "r²SCAN", "program": "dft", "energy_above_hull_meV_per_atom": 2, "magnetic_order": "none"}, "notes_on_the_results": {"notes": ["The gradients are for atoms at rest. Vzz is the tensor's principal value of largest size, in 10²¹ V/m², and η its asymmetry. C_Q is the size of eQVzz/h, for ¹⁹⁷Au, which has spin 3/2 and Q = +547 mb (Stone, IAEA, INDC(NDS)-0833, 2021). A site's number counts its element's sites in the structure's order. None is given as a value, since a gradient at Au didn't settle.", "The gradient at Au didn't settle, since its Vzz of about +0.14 changes by 0.11 on a coarser mesh of k-points.", "Vzz at other sites: La1 +4.67, La2 +3.65, La3 +4.23, La4 +7.22, La5 +4.28, Ga1 +1.50, Ga2 +0.01, Ga3 +1.13, Ga4 +1.23, Al1 −0.42, Al2 +0.70, Al3 +0.13, Al4 +0.53, Al5 +0.57, Al6 +1.60 (with η = 0.83, so of unsure sign), Al7 −1.85, Al8 −1.47, Al9 −1.48, Al10 −1.57. Vzz at Ga2 is unsure, since it changes much with the k-points.", "At another element's site that isn't called unsure, a coarser mesh of k-points may change the gradient by up to a quarter, or by 0.04 × 10²¹ V/m² where it is small."]}, "run_times": {"this_property": ["r²SCAN single point with electric field gradients, 2 runs (25 atoms, 800 eV cutoff): 83 s (121 k-points) and 92 s (225 k-points) on 16 vCPUs (AMD EPYC)."]}}